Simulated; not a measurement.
{"formula": "CrNi2Si3", "space_group": "Pmc2_1", "property": "optical response and colour of a metal", "method": {"name": "r²SCAN", "program": "dft", "known_error": "In our tests on 21 metals, its reflectance near 633 nm missed the measured one by 4 percentage points in the median, but by 19 to 28 in copper, TiN and AuAl₂, and in an earlier test by 38 in VN."}, "notes": ["The spectrum is that of independent particles, without local fields or spin–orbit coupling. The free electrons' damping isn't calculated, but taken as 0.1 eV. The transitions between bands are smeared by 0.1 eV, and their lifetimes, which would smooth peaks and dips, are left out.", "A reflectance is a flat surface's at normal incidence, and the colour is that of its mirror reflection in daylight. They and ε are means over polarisations. The film is free-standing and has that mean ε, and the sunlight is AM1.5G. The sphere is far smaller than the wavelength, and a value for a range is a mean over photon energy.", "The lowest plasmon is taken as the first energy at which ε₁ rises through zero with an ε₂ under 2, or under 5 if that zero is sharp. The strongest peak of energy loss can lie far higher. Over 8 eV ε₁ often grazes zero, so the plasmon can be many eV wide, and another zero could have counted. Its energy hasn't been tested against measurement.", "The remaining notes are on the crystal's structure and ground state.", "r²SCAN puts the magnetic metals Cr, Fe and Co too low in energy beside many of their compounds, so one that has been made can seem unstable, most of all where that element is among its competing phases."], "values": {"unscreened_plasma_energy_of_free_electrons_eV": 3.32, "least_unscreened_plasma_energy_over_polarisations_eV": 1.86, "polarisation_of_plasmon_and_onset": "along a", "lowest_plasmon_eV": 20.98, "interband_onset_eV": null, "reflectance_percent": {"450 nm": 43, "550 nm": 45, "633 nm": 46, "650 nm": 47}, "permittivity_at_633_nm": {"ε1": 9.3, "ε2": 17}, "interband_ε2": {"0.5 eV": 16, "0.75 eV": 9.7, "1 eV": 13, "1.25 eV": 24, "1.5 eV": 20, "2 eV": 17, "3 eV": 16, "5 eV": 14}, "colour_CIELAB": {"L*": 73, "a*": 0, "b*": 2, "C*": 2}, "sunlight_absorbed_by_an_opaque_piece_percent": 52, "daylight_through_a_10_nm_film_percent": 26, "width_of_hyperbolic_range_eV": 0.17, "absorption_of_a_small_sphere_in_water_um2_per_um3": {"400 to 700 nm": 10, "700 to 1350 nm": 4.2}, "mean_interband_ε2_from_800_to_2500_nm": 16}, "structure": {"cell": {"a": 3.33, "b": 8.426, "c": 5.096}, "sites": [["Cr", "2a", 0, 0.1041, 0], ["Ni", "2a", 0, 0.2145, 0.4982], ["Ni", "2b", 0.5, 0.4603, 0.5192], ["Si", "2a", 0, 0.3824, 0.8387], ["Si", "2b", 0.5, 0.0684, 0.6731], ["Si", "2b", 0.5, 0.2776, 0.1891]], "relaxed_in": "r²SCAN", "starting_structure": "a guess, made by putting other elements into a known structure and scaling its cell"}, "ground_state": {"method": "r²SCAN", "program": "dft", "energy_above_hull_meV_per_atom": 58, "magnetic_order": "none"}, "notes_on_the_results": {"notes": ["The free electrons' plasma energy is 3.32 eV (4.0 along a, 1.9 along b and 3.7 along c). The plasmon is given for light polarised along a, where the crystal conducts best. That polarisation's ε₁ first rises through zero at 0.89 eV, but with an ε₂ of 8.7 that is too damped to count as a plasmon. The lowest zero that is sharp, or has little loss, is the plasmon at 20.98 eV.", "Up to 8 eV, the mean ε₂ of the transitions between bands has a local peak of 24 at 1.3 eV. For light polarised along a, the ε₂ of the transitions between bands is already over 1 at 0.3 eV, the lowest energy that is looked at, so no onset is given. A clear window, in which it stays under 1 just above the plasmon, is looked for only where the plasmon lies under 5 eV.", "At 633 nm, depending on the polarisation, it reflects 46% along a, 49% along b and 44% along c, a contrast of 5 points.", "Between 0.5 and 5 eV, a small sphere of it in water absorbs with its most prominent peak at 0.83 eV, where its cross-section for each volume is 5.6 μm² per μm³ and ε is −4.2 + 9.3i for the polarisation that absorbs most. By 5 eV that cross-section has risen further, to 34. The sphere's plasmon needs ε₁ near −3.5 and a small ε₂.", "From 0.58 eV to 0.75 eV the crystal is hyperbolic: ε₁ is negative for one polarisation and positive for another, and in both larger in size than ε₂. The loss matters least at 0.66 eV, where ε is −22 + 16i along a, 23 + 16i along b and −10 + 12i along c. Its lower end is set by the positive ε₁, and just beyond it ε is 19 + 19i along b. Its upper end is set by the negative ε₁, and just beyond it ε is −10 + 11i along a."]}, "run_times": {"this_property": ["r²SCAN single point with independent-particle optics (12 atoms, 432 k-points, 216-point k-mesh for the optics, 141 bands, k·p interpolation between the k-points): 2.1 min on 4 vCPUs (AMD EPYC)."]}}